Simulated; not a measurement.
{"formula": "YbAgGe", "space_group": "P-62m", "property": "Bader charges", "method": {"name": "r²SCAN, with Bader's analysis of the density", "program": "our DFT code", "known_error": "In our tests on over 100 crystals, our DFT code's and VASP's mean charges of an element differed by 0.01 e in the median, and by about 0.3 e at most, in perchlorates, where our DFT code's match a calculation with all the electrons."}, "notes": ["Sites are numbered by element in the order of the structure's list, and are given only where an element's atoms differ by 0.05 e or more.", "A Bader charge is not an oxidation state: in a salt it's usually smaller, and in an alloy it also counts how the atoms share the space.", "Our own script averages the atoms' charges, and gives any maximum of the density on a bond between two like atoms of a non-metal or metalloid to those atoms.", "Electrons between the atoms, as in an electride, count as an atom's unless the density has a maximum there.", "The values leave out spin–orbit coupling.", "The remaining notes are on the crystal's structure and ground state.", "r²SCAN binds trivalent Yb too weakly, by about 0.6 eV for each Yb atom beyond its usual error, and divalent YbCl₂ by 0.4, in our tests against measurement. It also puts Yb's filled 4f levels too high, which narrows the gap of a compound of divalent Yb or closes it."], "caution": "The crystal's structure or ground state is in some doubt; see the notes after the results.", "structure": {"cell": {"a": 7.108, "c": 4.239}, "sites": [["Yb", "3f", 0.4215, 0, 0], ["Ag", "3g", 0.7535, 0, 0.5], ["Ge", "1a", 0, 0, 0], ["Ge", "2d", "1/3", "2/3", 0.5]], "relaxed_in": "r²SCAN", "starting_structure": "a measured one from the Crystallography Open Database"}, "values": {"mean_charges_e": {"Yb": 1.45, "Ag": -0.43, "Ge": -1.02}, "charges_of_unlike_sites_e": {"Ge1": -0.67, "Ge2": -1.2}, "mean_basin_volumes_Å3": {"Yb": 16.4, "Ag": 21.3, "Ge": 24.1}}, "ground_state": {"method": "r²SCAN", "program": "our DFT code", "energy_above_hull_meV_per_atom": 0, "magnetic_order": "ferromagnetic", "kind_of_order_is_decided_in_this_method": false}, "notes_on_the_results": {"notes": ["The remaining notes are on the crystal's structure and ground state.", "The magnetic order is undecided, since the lowest states are too close to rank with confidence. DFT often gives a metal weak moments that the real one lacks, so this one's may not be real.", "Spin–orbit coupling takes the ground state's density of states at the Fermi level from 1.73 to 2.12 per eV per atom. So large a change may come from a sharp peak, and is then unreliable.", "Spin–orbit coupling takes the ground state's largest spin moment from 0.39 to 0.24 μB."]}, "run_times": {"this_property": ["Our DFT code, r²SCAN single point with Bader charges (9 atoms, 576 k-points, spin-polarised): 5.0 min on 4 vCPUs (AMD EPYC)."]}}